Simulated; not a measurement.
{"material": "amorphous Si₅₆B₂₅Ge₁₀Li₉ oxide", "nominal_atomic_percent": {"B": 9.12, "Ge": 3.65, "Li": 3.28, "O": 63.5, "Si": 20.44}, "how_its_cells_were_made": "The learned potential PET-MAD-S 1.6 cooled 6 melts of about 100 atoms (starting temperature 4100 to 4500 K) at 110 to 120 K/ps, with its pressure corrected to DFT's, to 45% of their starting temperature, and then to 300 K in a few ps. VASP, in r²SCAN+rVV10 without spin, then relaxed each glass's atoms and volume at 0 K. Springs kept the hot anions from pairing. So fast a quench leaves more disorder than a real glass has, and the composition may really crystallise or unmix.", "cell": "Number 5 of 6. One cell's values scatter about the glass's.", "atoms_in_the_cell": {"B": 9, "Ge": 4, "Li": 3, "O": 63, "Si": 20}, "structure": {"method": "A learned potential's quench, last relaxed in r²SCAN+rVV10 by our DFT code.", "cubic_cell_side_angstrom": 11.394, "positions_angstrom": {"B": [[2.68, 4.56, 1.67], [1.49, 2.21, 4.22], [7.62, 4.55, 5.63], [8.88, 9.07, 9.25], [2.45, 8.96, 8.15], [3.0, 4.18, 8.23], [5.78, 11.03, 6.22], [4.82, 1.57, 2.89], [10.43, 0.98, 8.01]], "Ge": [[10.17, 8.91, 5.05], [1.08, 3.98, 6.34], [7.66, 5.19, 0.73], [5.09, 4.8, 6.64]], "Li": [[11.26, 3.57, 8.85], [0.18, 1.39, 10.77], [10.31, 1.92, 5.83]], "O": [[3.01, 3.55, 0.81], [3.18, 5.22, 9.1], [7.06, 11.31, 6.61], [2.1, 8.04, 0.07], [8.58, 9.39, 1.08], [7.11, 4.69, 2.3], [5.32, 2.84, 2.97], [7.66, 2.08, 2.49], [4.73, 4.58, 4.96], [4.51, 9.55, 2.84], [2.17, 10.13, 1.66], [6.35, 8.12, 0.34], [2.07, 0.07, 6.33], [11.07, 4.99, 6.68], [5.46, 0.56, 3.55], [9.59, 0.22, 7.17], [1.04, 3.04, 3.07], [8.81, 9.37, 6.04], [11.07, 0.29, 9.08], [1.25, 9.6, 8.37], [5.52, 10.08, 5.27], [4.23, 6.73, 0.91], [10.61, 7.28, 5.44], [11.07, 3.17, 10.58], [8.6, 4.0, 11.3], [8.7, 5.4, 5.6], [9.96, 2.44, 3.58], [4.06, 3.66, 7.52], [6.81, 4.63, 6.74], [0.58, 10.11, 10.87], [1.23, 0.81, 3.98], [4.37, 1.47, 10.93], [0.64, 2.58, 5.42], [2.06, 1.22, 11.27], [3.01, 0.72, 8.68], [9.57, 8.88, 3.42], [1.72, 3.73, 7.98], [8.5, 6.72, 0.95], [4.77, 7.26, 9.78], [2.36, 9.82, 4.3], [3.19, 10.33, 10.61], [4.67, 6.38, 7.27], [2.57, 7.77, 2.65], [10.23, 9.14, 9.05], [10.62, 2.23, 7.72], [2.57, 7.63, 8.38], [7.09, 9.9, 3.17], [9.8, 1.81, 0.97], [3.49, 9.69, 7.66], [4.76, 0.36, 6.78], [10.81, 4.96, 4.09], [3.21, 4.73, 2.9], [2.22, 4.92, 5.42], [1.92, 5.6, 1.16], [9.24, 11.37, 2.77], [8.41, 8.19, 10.16], [7.38, 3.62, 4.65], [10.5, 4.21, 1.66], [8.04, 9.83, 8.5], [3.75, 1.3, 2.08], [6.27, 5.55, 11.12], [11.39, 10.14, 5.28], [2.89, 2.57, 4.49]], "Si": [[0.07, 10.11, 9.32], [3.83, 6.64, 8.63], [8.39, 10.53, 7.08], [3.26, 4.15, 4.4], [1.39, 10.94, 4.95], [8.6, 9.89, 2.62], [10.04, 3.35, 0.34], [9.18, 1.54, 2.44], [6.87, 3.33, 3.14], [5.64, 10.35, 3.68], [3.32, 11.27, 7.31], [2.0, 9.65, 0.13], [10.27, 5.69, 5.43], [5.4, 6.91, 11.22], [7.97, 8.11, 0.3], [2.91, 9.33, 2.88], [2.67, 7.02, 1.21], [10.96, 3.69, 3.12], [3.3, 1.99, 0.7], [3.21, 0.52, 10.25]]}}, "density": {"method": "The volume that VASP's r²SCAN+rVV10 gave after the learned potential's quench.", "known_error": "It was 4% from the measured density (root mean square) in 45 oxide glasses and dense films.", "g_per_cm3": 2.22}, "thermal_conductivity": {"method": "Calculated by the harmonic theory of Allen and Feldman, in r²SCAN+rVV10 without spin, by our plane-wave PAW DFT code. That relaxed the cell's atoms again at its volume, to 0.003 eV/Å, and found its force constants by perturbation theory, at 500 eV and Γ. They were interpolated to 4×4×4 wavevectors, with the long-ranged forces of the Born charges. A mode's diffusivity sums its couplings to the others by the heat flux, and we gave that sum's delta function a Gaussian's standard deviation of 1.6 meV, which is four spacings of the lower half of the modes. The modes have Bose–Einstein statistics, and the structure is frozen at every temperature. Anharmonicity, the long free paths of sound waves, any electrons' heat and a film's interfaces are left out.", "known_error": "It usually reads low, and it failed its check on films. For about 55 bulk oxide glasses at room temperature, it gave a median 0.8 of the measured value, and 0.65 to 1.1 for eight in ten. About a quarter of those were measured as diffusivities, which we multiplied by our own heat capacities. For 19 oxide and nitride films the median was 0.8 too, but that range was 0.5 to 1.6, and it predicted the changes between one laboratory's films no better than assuming none. In–Zn and In–Ga–Zn oxides read 0.45 to 0.75, and no oxide of Hf or Zr could be checked. Other temperatures are nearly unchecked, and the cold values can be much lower still, as Si₃N₄'s was at 100 K.", "at_300_k_w_per_m_k": 0.66, "along_x_y_and_z_at_300_k_w_per_m_k": [0.702, 0.677, 0.603], "by_temperature_w_per_m_k": {"100 K": 0.36, "150 K": 0.478, "200 K": 0.558, "250 K": 0.616, "300 K": 0.66, "400 K": 0.723, "500 K": 0.765, "600 K": 0.793}}, "dielectric_response": {"method": "Perturbation theory in r²SCAN+rVV10 by our DFT code, on a shifted 2×2×2 mesh, with the ions' part from the harmonic modes at Γ. One soft mode can dominate that part in a cell.", "known_error": "These weren't themselves checked against measurements. In 356 oxide cells both constants were a median 2% above those of a method in VASP, whose static constant erred by about 25% against measured oxides. That one was 1.6 to 1.8 times too high for five of nine films with much La or Zr, and only 0.4 to 0.6 of the four highest measured constants, those of Nb₂O₅, SrTa₂O₆, LaLuO₃ and a bismuth borate.", "electronic_dielectric_constant": 2.13, "static_dielectric_constant": 3.9, "mean_born_charges_e": {"B": 2.25, "Ge": 3.11, "Li": 1.06, "O": -1.57, "Si": 3.16}}, "run_times": ["r²SCAN+rVV10 relaxation, perturbation theory with a field and Allen–Feldman sums in our DFT code (99 atoms): 383 s on 16 vCPUs (AMD EPYC)."]}